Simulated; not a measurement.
{"formula": "Rb2CdAsH", "space_group": "P2_1/m", "property": "electric field gradients and quadrupole couplings", "method": {"name": "r²SCAN+rVV10", "program": "dft", "known_error": "In our tests on 74 crystals, 83 quadrupole couplings of various elements lay typically 10% from the measured ones, and within 25% four times in five, though small ones can be far off."}, "notes": ["The gradients are for atoms at rest. Vzz is the tensor's principal value of largest size. A coupling is the size of eQVzz/h, for the isotope's tabulated quadrupole moment Q (Stone, IAEA, INDC(NDS)-0833, 2021). A site's number counts its element's sites in the structure's order.", "Our tests had no ²H.", "The remaining notes are on the crystal's structure and ground state.", "The gap in r²SCAN+rVV10 is typically 20 to 30% too narrow, by our tests."], "caution": "Some of these results are doubtful; see the notes after them.", "structure": {"cell": {"a": 7.371, "b": 4.47, "c": 9.583, "beta": 108.73}, "sites": [["Rb", "2e", 0.1702, 0.25, 0.4003], ["Rb", "2e", 0.2248, 0.25, 0.9536], ["Cd", "2e", 0.543, 0.25, 0.7434], ["As", "2e", 0.6484, 0.25, 0.2935], ["H", "2e", 0.8121, 0.25, 0.8233]], "relaxed_in": "r²SCAN+rVV10", "starting_structure": "a calculated one from the Alexandria database"}, "values": {"sites": {"Rb1": {"Vzz_1e21_V_per_m2": -2.1, "asymmetry": 0.14, "isotope": "87Rb", "quadrupole_coupling_size_MHz": 6.78, "highest_NQR_line_MHz": 3.4}, "Rb2": {"Vzz_1e21_V_per_m2": -1.84, "asymmetry": 0.5, "isotope": "87Rb", "quadrupole_coupling_size_MHz": 5.95, "highest_NQR_line_MHz": 3.1}, "Cd": {"Vzz_1e21_V_per_m2": 27.7, "asymmetry": 0.2}, "As": {"Vzz_1e21_V_per_m2": 8.32, "asymmetry": 0.95, "Vzz_axis": "along b", "isotope": "75As", "quadrupole_coupling_size_MHz": 62.5, "highest_NQR_line_MHz": 35.7}, "H": {"Vzz_1e21_V_per_m2": 0.45, "asymmetry": 0.07, "isotope": "2H", "quadrupole_coupling_size_MHz": 0.031, "highest_NQR_line_MHz": 0.024}}}, "ground_state": {"method": "r²SCAN+rVV10", "program": "dft", "energy_above_hull_meV_per_atom": 31, "magnetic_order": "none"}, "notes_on_the_results": {"notes": ["By Löwdin's projections, As's p orbital along the axis of Vzz holds 1.46 electrons, and the two across it 1.62 each on average. These counts move charge from anions to cations, so they compare only between sites with like neighbours, and to about 0.03 electron. In our tests an imbalance of under 0.2 electron followed the gradient poorly.", "Where the asymmetry is near 1, Vzz's sign and axis say little."]}, "run_times": {"this_property": ["r²SCAN+rVV10 single point with electric field gradients (10 atoms, 120 k-points): 34 s on 4 vCPUs (Intel Xeon).", "r²SCAN+rVV10 single point (10 atoms, 120 k-points): 47 s on 4 vCPUs (Intel Xeon).", "Together these used 5.4 vCPU-minutes."]}}